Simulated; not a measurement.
{"formula": "Cs2PdF6", "space_group": "Fm-3m", "property": "spin–orbit splittings at the band edges", "method": {"name": "r²SCAN with spin–orbit coupling", "program": "dft", "known_error": "In our tests on 11 semiconductors with no atom heavier than tellurium, r²SCAN's split-off energies were typically 5% under the measured ones (in Carrier and Wei, arXiv:cond-mat/0403409), while its gaps are usually too narrow, and its spin splittings have had only one test against measurement (Sakano et al., arXiv:1205.3005)."}, "notes": ["The bands, and so the gap, were made self-consistent with spin–orbit coupling, with no atom moved.", "The crystal has an inversion, which with time reversal keeps every level twofold, so no band's spins are split.", "The remaining notes are on the crystal's structure and ground state.", "In our tests on compounds of Rh, Ir, Pd, Pt or Au with oxygen or a halogen, the gap in r²SCAN was typically 30 to 50% narrower than HSE06's, which may itself be too wide."], "caution": "The crystal's structure or ground state is in some doubt; see the notes after the results.", "values": {"r²SCAN_gap_without_the_coupling_eV": 2.82, "r²SCAN_gap_with_the_coupling_eV": 2.75, "valence_top_at": "Γ", "conduction_bottom_at": "X", "valence_split_off_energy_eV": 0.11, "valence_spin_splitting_meV": 0, "valence_spin_splitting_coefficient_α_eV_Å": 0, "conduction_spin_splitting_meV": 0, "conduction_spin_splitting_coefficient_α_eV_Å": 0}, "structure": {"cell": {"a": 9.012}, "sites": [["Cs", "8c", 0.25, 0.25, 0.25], ["Pd", "4a", 0, 0, 0], ["F", "24e", 0.213, 0, 0]], "relaxed_in": "r²SCAN", "starting_structure": "a measured one from the Crystallography Open Database"}, "ground_state": {"method": "r²SCAN", "program": "dft", "energy_above_hull_meV_per_atom": 0, "magnetic_order": "none"}, "notes_on_the_results": {"notes": ["Without the coupling, the valence edge at Γ is a threefold level. With it, the edge there is twofold, counting spins, and a fourfold level lies 110 meV lower, which is the split-off energy. The coupling has the reverse of its sign in p orbitals, so papers often give this energy a minus sign.", "Without the coupling, the conduction edge isn't a threefold level that lies clear of the other bands, so it gets no split-off energy.", "The remaining notes are on the crystal's structure and ground state.", "Only estimates put some other structures of this formula higher, so one may still be lower. They rest partly on a stored DFT result in the DFT code's r²SCAN+rVV10, shifted by a fit to the scale of the DFT code's r²SCAN, and partly on a structure that a learned potential relaxed, and DFT didn't."]}, "run_times": {"this_property": ["r²SCAN+SOC single point with band energies (9 atoms, 4×4×4 k-mesh, with a search for the band edges over many further k-points): 4 s on 16 vCPUs (AMD EPYC)."]}}